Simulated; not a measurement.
{"formula": "Zn3In2Se6", "space_group": "R3", "property": "spin–orbit splittings at the band edges", "method": {"name": "r²SCAN with spin–orbit coupling", "program": "dft", "known_error": "In our tests on 11 semiconductors with no atom heavier than tellurium, r²SCAN's split-off energies were typically 5% under the measured ones (in Carrier and Wei, arXiv:cond-mat/0403409), while its gaps are usually too narrow, and its spin splittings have had only one test against measurement (Sakano et al., arXiv:1205.3005)."}, "notes": ["The bands, and so the gap, were made self-consistent with spin–orbit coupling, with no atom moved.", "Coordinates of k are in the reciprocal axes of the conventional cell.", "The remaining notes are on the crystal's structure and ground state.", "The gap in r²SCAN+rVV10 is typically 20 to 30% too narrow, by our tests."], "structure": {"cell": {"a": 6.956, "c": 19.848}, "sites": [["Zn", "9b", 0.0016, 0.3139, 0], ["In", "3a", 0, 0, 0.1632], ["In", "3a", 0, 0, 0.4964], ["Se", "3a", 0, 0, 0.2957], ["Se", "3a", 0, 0, 0.6279], ["Se", "3a", 0, 0, 0.9503], ["Se", "9b", 0.0363, 0.3699, 0.456]], "relaxed_in": "r²SCAN+rVV10", "starting_structure": "a calculated one, made by putting other elements into a structure from the Materials Project or the Crystallography Open Database and relaxing it with the learned potential PET-OMat"}, "values": {"r²SCAN_gap_without_the_coupling_eV": 1.42, "r²SCAN_gap_with_the_coupling_eV": 1.33, "valence_top_at": "near k = (0, 0.01, 0.01)", "conduction_bottom_at": "Γ", "valence_split_off_energy_eV": 0.35, "valence_spin_splitting_meV": 6, "valence_spin_splitting_coefficient_α_eV_Å": 0.21, "conduction_spin_splitting_meV": 0, "conduction_spin_splitting_coefficient_α_eV_Å": "under 0.05"}, "ground_state": {"method": "r²SCAN+rVV10", "program": "dft", "energy_above_hull_meV_per_atom": 19, "magnetic_order": "none"}, "notes_on_the_results": {"notes": ["Without the coupling, the valence edge at Γ has three levels within 84 meV. With it, the second pair of levels there lies 49 meV lower than the first, and the third 385 meV lower. That fits one threefold level which the crystal field has split, with a split-off energy of 354 meV, though the levels' orbitals weren't examined.", "Without the coupling, the conduction edge isn't a threefold level that lies clear of the other bands, so it gets no split-off energy.", "Spins at the valence edge: the band's two branches lie 5.7 meV apart. The edge lies 0.015 Å⁻¹ from Γ, where time reversal makes them meet, and 1.7 meV higher than the band there. Near Γ they part by 2αk, with a linear coefficient α of 0.21 eV Å across [0 0 1] and next to nothing along it. The spins circle round the point at right angles to k, in Rashba's pattern. Their component along any one axis makes up at most 50% of their squared length, with each direction of k weighted by its splitting squared. Rashba's pattern makes up 92% of the spins' squared length, with the same weights.", "Spins at the conduction edge: the band's two branches lie within 1 meV of each other. Near Γ they have no splitting that is linear in k, or one with a coefficient under 0.05 eV Å. The fit gives about 0.040, which is too small to be resolved here."]}, "run_times": {"this_property": ["r²SCAN single point, 2 runs (11 atoms): 11 s (50 k-points) and 24 s (162 k-points) on 4 vCPUs (AMD EPYC).", "r²SCAN single point with band energies, 3 runs (11 atoms, 50 k-points): from 11 s (bands at 3 k-points) to 23 s (bands at 40 k-points) on 4 vCPUs (AMD EPYC), summing to 49 s.", "r²SCAN+SOC single point with band energies (11 atoms, 50 k-points, with a search for the band edges over many further k-points): 37 s on 16 vCPUs (AMD EPYC).", "Together these used 15 vCPU-minutes."]}}